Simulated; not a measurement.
{"formula": "Ti12In3Bi", "space_group": "Pmmm", "property": "Bader charges", "method": {"name": "r²SCAN, with Bader's analysis of the density", "program": "our DFT code", "known_error": "In our tests on over 100 crystals, our DFT code's and VASP's mean charges of an element differed by 0.01 e in the median, and by about 0.3 e at most, in perchlorates, where our DFT code's match a calculation with all the electrons."}, "notes": ["Sites are numbered by element in the order of the structure's list, and are given only where an element's atoms differ by 0.05 e or more.", "A Bader charge is not an oxidation state: in a salt it's usually smaller, and in an alloy it also counts how the atoms share the space.", "Our own script averages the atoms' charges, and gives any maximum of the density on a bond between two like atoms of a non-metal or metalloid to those atoms.", "Electrons between the atoms, as in an electride, count as an atom's unless the density has a maximum there.", "The values leave out spin–orbit coupling.", "The remaining notes are on the crystal's structure and ground state.", "r²SCAN can give a metal moments that are too large, or that the real one lacks, and can choose the wrong order."], "caution": "The crystal's structure or ground state is in some doubt; see the notes after the results.", "structure": {"cell": {"a": 5.296, "b": 5.293, "c": 10.597}, "sites": [["Ti", "2i", 0.2506, 0, 0], ["Ti", "2j", 0.245, 0, 0.5], ["Ti", "2r", 0, 0.5, 0.1252], ["Ti", "2r", 0, 0.5, 0.3729], ["Ti", "4v", 0.5, 0.2483, 0.2461], ["In", "1f", 0.5, 0.5, 0], ["In", "2q", 0, 0, 0.2504], ["Bi", "1h", 0.5, 0.5, 0.5]], "relaxed_in": "r²SCAN", "starting_structure": "a calculated one from the Alexandria database"}, "values": {"mean_charges_e": {"Ti": 0.56, "In": -1.68, "Bi": -1.66}, "charges_of_unlike_sites_e": {"Ti1": 0.57, "Ti2": 0.55, "Ti3": 0.6, "Ti4": 0.53, "Ti5": 0.55}, "mean_basin_volumes_Å3": {"Ti": 15.3, "In": 27.7, "Bi": 30.6}}, "ground_state": {"method": "r²SCAN", "program": "our DFT code", "energy_above_hull_meV_per_atom": 8, "magnetic_order": "ferromagnetic", "kind_of_order_is_decided_in_this_method": false}, "notes_on_the_results": {"notes": ["The remaining notes are on the crystal's structure and ground state.", "The magnetic order is undecided, since the lowest states are too close to rank with confidence."]}, "run_times": {"this_property": ["Our DFT code, r²SCAN single point with Bader charges, 2 runs (16 atoms, 320 k-points, spin-polarised): 70 to 83 s each on 16 vCPUs (AMD EPYC)."]}}